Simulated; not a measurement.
{"title": "Nb dissolved in Ti₂N", "series": ["Guests in Ti₂N, between the sites", "Guests in Ti₂N, on the Ti site", "Nb in conducting nitrides, between the sites", "Nb in conducting nitrides, on a metal's site"], "method": "Plane-wave PAW DFT in our DFT code, in a neutral periodic cell of the ideal crystal, of fixed size, at 0 K, with no zero-point energy or spin–orbit coupling. The learned potential PET-MAD-S 1.6 proposed starting structures, and gives none of the values. r²SCAN relaxed them with quicker settings: a 2×2×2 k-mesh, a smearing of 0.2 eV, coarser grids, larger cores for a host's late metals, and plane waves that fade out around 390 eV. r²SCAN's energies are single points at those structures, on a 6×6×6 mesh (interpolated from a coarser one) with that cutoff at 510 eV and a search for lower electronic and magnetic states, and are extrapolated from a smearing of 0.1 eV to none. PBEsol, RPBE and optB86b-vdW gave single points on the coarse mesh, with spin only where r²SCAN has moments and with those structures stretched to each one's own lattice, and take r²SCAN's correction for the mesh.", "definitions": "A solution energy is that of putting one guest atom in the crystal, and is positive where that costs energy. The guest comes from body-centred cubic Nb. A removed host atom goes to a reservoir at either of two limits. Each is where the host meets that pure element (hexagonal close-packed Ti; N₂ gas) or, if that comes first, where the other element's vacancies cost nothing. Each method has its own limits, which are named as in r²SCAN. These are outer bounds, which ignore antisites, the host's other compounds and any that the guest would form. A relaxation volume is by how much the defect would swell the crystal at a fixed shape (which the bulk modulus also assumes), from the cell's pressure. The strain energy is roughly what that swelling would take off the solution energy, and hasn't been taken off. A route's highest saddle includes the making of any vacancy, and so is its activation energy in equilibrium, along its easiest direction. Routes and sites that aren't listed aren't compared, and may be lower.", "known_errors": "These solution energies haven't been checked against measurements. Interstitials' barriers in compounds haven't been checked against measurements. In compounds, activation energies were on average 51% off the measured ones, and 9 of 10 were too high. That misses our mark for the values. In tests, a final mesh 1.6 times as dense moved 9 solution energies by 0.03 eV on average (0.9% of their size, and 0.06 eV at most). Cells of twice the size moved 15 solution energies by 0.05 eV on average (1.4% of their size, and 0.19 eV at most). VASP in our DFT code's place moved 9 solution energies by 0.01 eV on average (0.3% of their size, and 0.03 eV at most).", "host": {"name": "Ti₂N", "structure": "anti-rutile", "space_group": "P4_2/mnm (136)", "r²SCAN lattice constants, Å": [4.935, 4.935, 3.023], "r²SCAN bulk modulus, GPa": 217, "supercell": "96 sites, at least 11.57 Å from their images", "formation energy, eV per atom": {"r²SCAN": -1.47, "PBEsol": -1.47, "RPBE": -1.18, "optB86b-vdW": -1.45}, "r²SCAN chemical potentials, in eV from the pure elements'": {"Ti-rich": {"Ti": 0.0, "N": -4.4}, "N-rich": {"Ti": -2.2, "N": 0.0}}}, "sites": {"on the Ti site": {"solution energy, eV": {"against pure Ti": {"r²SCAN": 0.71, "PBEsol": 0.68, "RPBE": 0.62, "optB86b-vdW": 0.68}, "Ti-rich": {"r²SCAN": 0.71, "PBEsol": 0.68, "RPBE": 0.62, "optB86b-vdW": 0.68}, "N-rich": {"r²SCAN": -1.5, "PBEsol": -1.53, "RPBE": -1.15, "optB86b-vdW": -1.49}}, "agreement": "r²SCAN, PBEsol, RPBE and optB86b-vdW put its value against pure Ti from 0.62 to 0.71 eV, a spread of 13% of r²SCAN's value.", "in r²SCAN": {"guest's nearest atoms' distances, Å": {"N": [2.11, 2.14, 2.14]}, "guest's moment, μB": 0.0, "relaxation volume, Å³": 2.2, "those distances in the perfect crystal, Å": {"N": [2.07, 2.07, 2.07]}, "guest's distance from the site, Å": 0.03, "largest move of a host atom, Å": 0.06, "strain energy of the fixed cell, eV": 0.0, "atoms around the guest (x y z from it, Å)": "N -1.49 -1.49 0.00; N 1.05 1.05 1.54; N 1.05 1.05 -1.54; Ti 2.04 2.03 0.00; Ti -2.46 -0.45 -1.52; Ti -2.46 -0.45 1.52; Ti -0.45 -2.46 -1.52; Ti -0.45 -2.46 1.52; Ti -0.44 2.49 1.51; Ti -0.44 2.49 -1.51; Ti 2.49 -0.44 -1.51; Ti 2.49 -0.44 1.51; Ti 0.01 0.01 3.03; Ti 0.01 0.01 -3.03"}}, "added, as an interstitial": {"solution energy, eV": {"r²SCAN": 5.67, "PBEsol": 5.35, "RPBE": 5.56, "optB86b-vdW": 5.22}, "agreement": "r²SCAN, PBEsol, RPBE and optB86b-vdW put it from 5.22 to 5.67 eV, a spread of 8% of r²SCAN's value.", "in r²SCAN": {"form": "The guest is on a site of Ti, 0.09 Å from its centre. An atom of Ti (3.2 Å from the guest) lies off the sites, 2.0 Å from an atom of Ti.", "guest's nearest atoms' distances, Å": {"N": [2.1, 2.13, 2.16]}, "guest's moment, μB": 0.0, "relaxation volume, Å³": 13.7, "atoms around the guest (x y z from it, Å)": "N -0.99 -1.02 1.54; N 1.53 1.47 -0.06; N -0.99 -1.06 -1.59; Ti -1.96 -2.09 -0.07; Ti 0.57 2.47 1.50; Ti 0.51 2.44 -1.59; Ti -2.46 0.39 -1.59; Ti 2.48 0.42 -1.58; Ti 0.48 -2.50 -1.57; Ti 0.45 -2.60 1.43; Ti 2.62 0.48 1.41; Ti 0.61 -0.36 2.95; Ti -2.74 0.22 1.32; Ti 0.02 -0.04 -3.09; Ti -1.08 0.71 2.93; Ti -1.94 2.83 -0.03", "strain energy of the fixed cell, eV": 0.11}}}, "compared": {"Ti-rich": {"lowest of these sites": {"r²SCAN": "Ti site", "PBEsol": "Ti site", "RPBE": "Ti site", "optB86b-vdW": "Ti site"}, "each route's highest saddle over the guest on its lowest site, eV": {"as an interstitial": {"r²SCAN": 6.05, "PBEsol": 5.81, "RPBE": 5.89, "optB86b-vdW": 5.59}, "by Ti vacancies": {"r²SCAN": 6.56, "PBEsol": 6.76, "RPBE": 6.03, "optB86b-vdW": 6.5}}, "lowest of these routes": {"r²SCAN": "as an interstitial", "PBEsol": "as an interstitial", "RPBE": "as an interstitial", "optB86b-vdW": "as an interstitial"}}, "N-rich": {"lowest of these sites": {"r²SCAN": "Ti site", "PBEsol": "Ti site", "RPBE": "Ti site", "optB86b-vdW": "Ti site"}, "each route's highest saddle over the guest on its lowest site, eV": {"as an interstitial": {"r²SCAN": 8.26, "PBEsol": 8.02, "RPBE": 7.67, "optB86b-vdW": 7.76}, "by Ti vacancies": {"r²SCAN": 4.36, "PBEsol": 4.55, "RPBE": 4.26, "optB86b-vdW": 4.33}}, "lowest of these routes": {"r²SCAN": "by Ti vacancies", "PBEsol": "by Ti vacancies", "RPBE": "by Ti vacancies", "optB86b-vdW": "by Ti vacancies"}}}, "run_times": ["r²SCAN relaxation of the perfect supercell, in our DFT code (96 atoms): 59 s on 16 vCPUs (AMD EPYC).", "r²SCAN single points at the full cutoff, on the fine mesh with a search for lower electronic states, and on the coarse mesh, in our DFT code (96 atoms): 1,086 s on 16 vCPUs (Intel Xeon).", "single points in PBEsol, RPBE, optB86b-vdW, in our DFT code (96 atoms): 85 s on 8 vCPUs (AMD EPYC).", "relaxations of a reference crystal or molecule in each functional, in our DFT code, 8 runs (1 to 6 atoms): 7 to 43 s each on 8 vCPUs (AMD EPYC).", "a search for single sites' forms with the learned potential PET-MAD-S 1.6, which only proposes structures (96 atoms): 103 s on 4 vCPUs (AMD EPYC).", "r²SCAN relaxations of one site, in our DFT code (96 atoms): 168 s on 8 vCPUs (AMD EPYC 9755).", "r²SCAN single points at the full cutoff, on the fine mesh with a search for lower electronic states, and on the coarse mesh, in our DFT code, 8 runs (96 to 97 atoms): 29 to 55 s each on one H100.", "single points in PBEsol, RPBE, optB86b-vdW, in our DFT code, 2 runs (96 to 97 atoms): 16 to 31 s each on one H100.", "a search for forms and paths with the learned potential PET-MAD-S 1.6, which only proposes structures, 2 runs (97 atoms): 2,107 to 2,234 s each on 8 vCPUs (AMD EPYC).", "a stretch of the search for the lowest path, which is many r²SCAN relaxations and elastic bands, in our DFT code (97 atoms): 515 s on one H100."]}